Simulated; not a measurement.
{"layers_of": "O", "formula": "O", "series": "Only the coverage changes.", "face": "Ir(211)", "about": "Part of a network of reactions for the thermal atomic layer deposition of Ir on itself. The slab was cut from the crystal at rev-vdW-DF2's lattice (a = 3.859 Å), and is 8.5 Å thick, with its lowest 50% of atoms held. It has (111) terraces three atoms wide, between (100) steps. In rev-vdW-DF2's tests of this slab with Cl, CO and an adatom, a finer k-mesh than the energies' moved an energy of adsorption by up to 0.008 eV (0.4%), a wider cell (where the site was the same) by 0.009 eV (0.5%), and more held layers by 0.02 eV (1.2%), where the percentages are of those energies' mean size.", "method": "Plane-wave PAW DFT in our DFT code. rev-vdW-DF2 made the structures and vibrations, from starts that learned potentials proposed, and r²SCAN+rVV10, optB88-vdW and RPBE are single points on those structures. optB88-vdW is close kin to rev-vdW-DF2, so their agreement shows little. RPBE has no dispersion, so it binds large fragments too weakly, to the slab and to each other. A star marks what is adsorbed. Energies are electronic, with no zero-point energy unless they say so. PET-MAD ran with D3 dispersion. The slab is Ir72, with its lowest 36 atoms held, in a cell of 1.09 nm² by 25 Å, with a dipole correction. Its k-mesh is 2×2 shifted for structures and 3×3 shifted for energies, which are extrapolated from a Gaussian smearing of 0.2 eV. Each energy had a search for lower electronic states. rev-vdW-DF2's also tested for a magnet, and the other methods have spin only where it found one. Each layer is the lowest that was found with every copy whole and touching the slab, and with no atom of the slab over about 1.8 Å from its site. It has to repeat with the cell, so an order that doesn't fit is missed. Copies may not come within bonding distance, of about 1.25 single bonds, except by metal, Si or B atoms, or as bare P. Nothing here tests a layer against breaking up, or against a compound of the film.", "known_errors": ["Against 9 binding energies of H, O and small molecules on Ru, Rh and Ir, derived from measurements, the mean absolute error was 0.33 eV (29% of the mean size) in rev-vdW-DF2, 0.49 (43%) in r²SCAN+rVV10, 0.33 (29%) in optB88-vdW and 0.29 (25%) in RPBE. In rev-vdW-DF2, all of them were too strong. RPBE's error is mostly that of NH₃ and two alkanes, which it binds too weakly or not at all. In rev-vdW-DF2, 7 differences between them of over 0.2 eV (0.61 on average) were 25% off, and 100% had the right sign. So rev-vdW-DF2 missed our pass mark (0.2 eV and 25%, with differences under 50% off and 85% right in sign). Trends between faces are barely tested. No measured case had a halogen, a precursor or a large ligand, or was on Mo or a compound.", "Against the 7 densest layers seen in vacuum on Ru and Rh, the mean absolute error was 0.10 of a layer (17% of the mean size) in rev-vdW-DF2, 0.14 (23%) in r²SCAN+rVV10, 0.10 (17%) in optB88-vdW and 0.08 (14%) in RPBE. Ours end where one more molecule binds by under 30 kT, partly at assumed temperatures, and Cl's and Br's were 56% and 31% too dense in rev-vdW-DF2, though slow sticking may limit the measured ones. Against 2 measured falls of binding with coverage on Ru, the mean absolute error was 0.18 eV (41% of the mean size) in rev-vdW-DF2, 0.15 (34%) in r²SCAN+rVV10, 0.18 (40%) in optB88-vdW and 0.07 (16%) in RPBE. So rev-vdW-DF2 met our pass mark (20% in the layers, and 0.2 eV and 50% in the falls). No measured case was of a large ligand, or on Mo or a compound.", "For 42 random fragments and faces, a search twice as long from another seed differed by 0.010 eV a copy on average over 216 counts (4% of their mean change with coverage), and 0.24 at worst, where no atom of the slab had moved by over 0.8 Å. Where one had, it was 0.037 eV a copy on average over 69 counts (11% of their mean change with coverage), and 0.23 at worst.", "In 54 random cases with no spin in the narrower cells, VASP's r²SCAN+rVV10 gave the changes in a copy's mean energy with coverage within 0.011 eV of this program's on average (2.4% of their mean size), and 0.05 eV at worst."], "search": "At each count the learned potential PET-MAD began 64 to 112 relaxations, of ordered and random arrangements and of changes to the lowest. Another learned potential also ranked the lowest, with short anneals. DFT relaxed up to 4 of each count, and a lower one may exist.", "reaction": "½ O2(g) → O*", "how_to_read": "A further copy's energy is the mean for those added since the row before. Structures have z from the clean slab's highest atom. Only the last listed copy vibrates, with everything else still, and it needn't be a typical one.", "clean_face_in_rev-vdW-DF2": {"sides_Å": [[10.57, 0.0], [-2.11, 10.35]], "repeats_of_its_smallest_cell": 6, "work_function_eV": 5.53, "highest_atoms_Å": "Ir 5.99 0.87 -2.24; Ir 5.99 9.50 -2.24; Ir 3.88 2.59 -2.25; Ir 8.11 7.77 -2.24; Ir -0.35 6.05 -2.25; Ir 1.77 4.32 -2.24; Ir 0.00 8.63 -1.35; Ir 2.11 6.90 -1.35; Ir 0.00 0.00 -1.35; Ir 4.23 5.18 -1.35; Ir 6.34 3.45 -1.35; Ir 8.45 1.72 -1.35; Ir 2.45 9.48 -0.72; Ir 4.57 7.75 -0.72; Ir 2.45 0.85 -0.72; Ir 6.68 6.03 -0.72; Ir 8.79 4.30 -0.72; Ir 0.34 2.57 -0.72; Ir 4.87 1.65 0.00; Ir 6.98 -0.08 0.00; Ir 2.76 3.38 0.00; Ir 6.98 8.55 0.00; Ir -1.47 6.83 0.00; Ir 0.64 5.10 0.00"}, "layers": [{"copies": 1, "per_nm²": 0.9, "each_further_copy_eV": {"rev-vdW-DF2": -2.63, "r²SCAN+rVV10": -2.71, "optB88-vdW": -2.64, "RPBE": -2.28, "range": "0.43 eV, 17% of their mean size (0.08 eV without RPBE)", "signs": "agree"}, "in_rev-vdW-DF2": {"copies_by_their_bonds": {"O to 2 Ir": 1}, "bonds_to_the_slab_Å": {"O–Ir": "1.92"}, "mean_bader_charge_e": -0.75, "work_function_eV": 5.7, "largest_move_of_a_slab_atom_Å": 0.13, "the_last_copy's_wavenumbers_cm-1": "160 423 552", "structure_Å": "O -0.22 6.20 1.36"}}, {"copies": 4, "per_nm²": 3.7, "each_further_copy_eV": {"rev-vdW-DF2": -2.27, "r²SCAN+rVV10": -2.33, "optB88-vdW": -2.28, "RPBE": -1.92, "range": "0.41 eV, 19% of their mean size (0.06 eV without RPBE)", "signs": "agree"}, "mean_of_all_copies_eV": {"rev-vdW-DF2": -2.36, "r²SCAN+rVV10": -2.42, "optB88-vdW": -2.37, "RPBE": -2.01}, "in_rev-vdW-DF2": {"copies_by_their_bonds": {"O to 2 Ir": 4}, "bonds_to_the_slab_Å": {"O–Ir": "1.87 to 2.01"}, "to_the_nearest_other_copy_Å": "2.86 to 5.33", "mean_bader_charge_e": -0.72, "work_function_eV": 6.24, "largest_move_of_a_slab_atom_Å": 0.18, "the_last_copy's_wavenumbers_cm-1": "146 393 605", "structure_Å": "O -0.17 6.27 1.30; O 6.26 9.63 1.38; O 6.09 0.99 1.57; O 3.96 2.89 1.39"}}, {"copies": 6, "per_nm²": 5.5, "each_further_copy_eV": {"rev-vdW-DF2": -1.48, "r²SCAN+rVV10": -1.52, "optB88-vdW": -1.5, "RPBE": -1.01, "range": "0.51 eV, 37% of their mean size (0.04 eV without RPBE)", "signs": "agree"}, "mean_of_all_copies_eV": {"rev-vdW-DF2": -2.07, "r²SCAN+rVV10": -2.12, "optB88-vdW": -2.08, "RPBE": -1.68}, "in_rev-vdW-DF2": {"copies_by_their_bonds": {"O to 2 Ir": 4, "O to 3 Ir": 2}, "bonds_to_the_slab_Å": {"O–Ir": "1.86 to 2.19"}, "to_the_nearest_other_copy_Å": "2.84 to 3.33", "mean_bader_charge_e": -0.72, "work_function_eV": 6.39, "largest_move_of_a_slab_atom_Å": 0.27, "the_last_copy_is_bonded": "O to 2 Ir", "the_last_copy's_wavenumbers_cm-1": "140 428 610", "structure_Å": "O 2.08 4.53 1.43; O 8.20 8.08 1.40; O 6.30 1.16 1.22; O 9.18 2.63 0.40; O 3.65 0.16 0.82; O -0.22 6.23 1.57"}}, {"copies": 8, "per_nm²": 7.3, "each_further_copy_eV": {"rev-vdW-DF2": -1.43, "r²SCAN+rVV10": -1.43, "optB88-vdW": -1.43, "RPBE": -1.08, "range": "0.35 eV, 26% of their mean size (0.00 eV without RPBE)", "signs": "agree"}, "mean_of_all_copies_eV": {"rev-vdW-DF2": -1.91, "r²SCAN+rVV10": -1.95, "optB88-vdW": -1.92, "RPBE": -1.53}, "in_rev-vdW-DF2": {"copies_by_their_bonds": {"O to 2 Ir": 6, "O to 3 Ir": 2}, "bonds_to_the_slab_Å": {"O–Ir": "1.93 to 2.08"}, "to_the_nearest_other_copy_Å": "2.71 to 3.59", "mean_bader_charge_e": -0.69, "work_function_eV": 6.81, "largest_move_of_a_slab_atom_Å": 0.24, "the_last_copy_is_bonded": "O to 2 Ir", "the_last_copy's_wavenumbers_cm-1": "139 477 595", "structure_Å": "O 4.10 2.88 1.49; O 0.73 9.55 0.39; O 6.15 1.06 1.52; O -0.19 6.23 1.52; O 9.21 2.63 0.39; O 8.27 7.97 1.48; O 6.15 9.70 1.48; O 2.00 4.59 1.49"}}, {"copies": 10, "per_nm²": 9.1, "each_further_copy_eV": {"rev-vdW-DF2": -1.18, "r²SCAN+rVV10": -1.23, "optB88-vdW": -1.18, "RPBE": -0.67, "range": "0.56 eV, 53% of their mean size (0.05 eV without RPBE)", "signs": "agree"}, "mean_of_all_copies_eV": {"rev-vdW-DF2": -1.76, "r²SCAN+rVV10": -1.8, "optB88-vdW": -1.77, "RPBE": -1.36}, "in_rev-vdW-DF2": {"copies_by_their_bonds": {"O to 2 Ir": 6, "O to 3 Ir": 4}, "bonds_to_the_slab_Å": {"O–Ir": "1.91 to 2.15"}, "to_the_nearest_other_copy_Å": "2.69 to 3.21", "mean_bader_charge_e": -0.69, "work_function_eV": 6.91, "largest_move_of_a_slab_atom_Å": 0.25, "the_last_copy_is_bonded": "O to 3 Ir", "the_last_copy's_wavenumbers_cm-1": "307 334 497", "structure_Å": "O 6.15 1.12 1.54; O -0.09 6.30 1.50; O 9.09 2.67 0.34; O 2.74 7.83 0.38; O 4.16 2.94 1.46; O 8.48 8.13 1.44; O 6.24 9.86 1.39; O 1.93 4.50 1.55; O 5.80 6.98 0.85; O 0.79 0.82 0.38"}}, {"copies": 12, "per_nm²": 11.0, "each_further_copy_eV": {"rev-vdW-DF2": -1.27, "r²SCAN+rVV10": -1.5, "optB88-vdW": -1.24, "RPBE": -0.32, "range": "1.18 eV, 109% of their mean size (0.26 eV without RPBE)", "signs": "agree"}, "mean_of_all_copies_eV": {"rev-vdW-DF2": -1.68, "r²SCAN+rVV10": -1.75, "optB88-vdW": -1.68, "RPBE": -1.18}, "in_rev-vdW-DF2": {"copies_by_their_bonds": {"O to 3 Ir": 6, "O to 2 Ir": 6}, "bonds_to_the_slab_Å": {"O–Ir": "1.86 to 2.06"}, "to_the_nearest_other_copy_Å": "2.73", "mean_bader_charge_e": -0.72, "work_function_eV": 6.22, "largest_move_of_a_slab_atom_Å": 0.2, "the_last_copy_is_bonded": "O to 3 Ir", "the_last_copy's_wavenumbers_cm-1": "365 420 555", "structure_Å": "O 7.98 5.45 0.87; O 5.86 7.18 0.87; O 8.19 10.03 0.52; O -0.26 8.31 0.53; O -0.48 3.73 0.87; O 1.85 6.58 0.52; O 1.64 2.00 0.87; O 3.75 0.28 0.87; O 6.08 3.13 0.52; O 8.19 1.40 0.52; O 3.96 4.86 0.52; O 3.75 8.91 0.87"}}, {"copies": 16, "per_nm²": 14.6, "each_further_copy_eV": {"rev-vdW-DF2": -1.04, "r²SCAN+rVV10": -1.04, "optB88-vdW": -1.09, "RPBE": -0.64, "range": "0.45 eV, 47% of their mean size (0.05 eV without RPBE)", "signs": "agree"}, "mean_of_all_copies_eV": {"rev-vdW-DF2": -1.52, "r²SCAN+rVV10": -1.58, "optB88-vdW": -1.53, "RPBE": -1.05}, "in_rev-vdW-DF2": {"copies_by_their_bonds": {"O to 2 Ir": 10, "O to 3 Ir": 6}, "bonds_to_the_slab_Å": {"O–Ir": "1.89 to 2.07"}, "to_the_nearest_other_copy_Å": "2.62 to 2.74", "mean_bader_charge_e": -0.69, "work_function_eV": 7.11, "largest_move_of_a_slab_atom_Å": 0.55, "the_last_copy_is_bonded": "O to 3 Ir", "the_last_copy's_wavenumbers_cm-1": "420 474 545", "structure_Å": "O 8.24 1.38 0.41; O 8.15 10.05 0.42; O 1.81 6.63 0.41; O 6.09 3.13 0.41; O 3.88 2.59 1.89; O 3.96 4.87 0.41; O -0.24 8.27 0.42; O 8.09 7.75 1.74; O 6.12 0.78 1.81; O 3.59 0.07 0.84; O 5.71 7.02 0.82; O 3.63 8.73 0.81; O -0.63 3.58 0.81; O 7.85 5.27 0.82; O 1.65 4.42 1.81; O 1.47 1.80 0.84"}}, {"copies": 18, "per_nm²": 16.4, "each_further_copy_eV": {"rev-vdW-DF2": -0.74, "r²SCAN+rVV10": -0.79, "optB88-vdW": -0.74, "RPBE": -0.34, "range": "0.45 eV, 69% of their mean size (0.05 eV without RPBE)", "signs": "agree"}, "mean_of_all_copies_eV": {"rev-vdW-DF2": -1.43, "r²SCAN+rVV10": -1.49, "optB88-vdW": -1.45, "RPBE": -0.97}, "in_rev-vdW-DF2": {"copies_by_their_bonds": {"O to 2 Ir": 12, "O to 3 Ir": 6}, "bonds_to_the_slab_Å": {"O–Ir": "1.91 to 2.08"}, "to_the_nearest_other_copy_Å": "2.71 to 2.73", "mean_bader_charge_e": -0.68, "work_function_eV": 7.49, "largest_move_of_a_slab_atom_Å": 0.5, "the_last_copy_is_bonded": "O to 3 Ir", "the_last_copy's_wavenumbers_cm-1": "420 481 548", "structure_Å": "O 1.76 4.32 1.86; O 8.20 1.42 0.40; O 7.81 5.26 0.81; O -0.25 -0.30 0.40; O 6.09 3.15 0.40; O 1.86 6.60 0.40; O 3.88 2.59 1.86; O 5.99 9.50 1.86; O -0.25 8.32 0.40; O 5.99 0.87 1.86; O 8.10 7.77 1.86; O 3.59 0.08 0.81; O 3.98 4.87 0.40; O 3.59 8.71 0.81; O -0.35 6.04 1.86; O -0.64 3.53 0.81; O 1.47 1.80 0.81; O 5.70 6.98 0.81"}}, {"copies": 20, "per_nm²": 18.3, "mean_of_all_copies_eV": {"rev-vdW-DF2": -1.27, "r²SCAN+rVV10": -1.33, "optB88-vdW": -1.29, "RPBE": -0.78}, "in_rev-vdW-DF2": {"copies_by_their_bonds": {"O to 2 Ir": 12, "O to 3 Ir": 7, "O to 4 Ir": 1}, "bonds_to_the_slab_Å": {"O–Ir": "1.85 to 2.11"}, "to_the_nearest_other_copy_Å": "2.30 to 2.69", "copies_under_a_slab_atom": 1, "mean_bader_charge_e": -0.7, "work_function_eV": 7.2, "largest_move_of_a_slab_atom_Å": 1.06, "the_last_copy_is_bonded": "O to 3 Ir", "the_last_copy's_wavenumbers_cm-1": "418 472 549", "structure_Å": "O 1.97 4.10 2.18; O 3.61 0.17 0.83; O -0.62 3.54 0.86; O 8.12 10.06 0.41; O 3.97 2.59 1.93; O -0.61 8.49 0.57; O 8.24 1.48 0.43; O 4.01 4.79 0.41; O 2.10 6.28 0.57; O 1.43 8.23 -0.46; O -0.49 5.88 -0.26; O 6.04 0.92 1.89; O -0.33 6.06 2.16; O 5.97 9.59 1.93; O 6.15 3.19 0.43; O 7.85 7.92 2.18; O 3.68 8.75 0.82; O 7.82 5.28 0.86; O 5.66 6.94 0.85; O 12.01 1.76 0.85"}}, {"copies": 22, "per_nm²": 20.1, "mean_of_all_copies_eV": {"rev-vdW-DF2": -1.07, "r²SCAN+rVV10": -1.12, "optB88-vdW": -1.11, "RPBE": -0.59}, "in_rev-vdW-DF2": {"copies_by_their_bonds": {"O to 2 Ir": 12, "O to 3 Ir": 9, "O to 4 Ir": 1}, "bonds_to_the_slab_Å": {"O–Ir": "1.81 to 2.19"}, "to_the_nearest_other_copy_Å": "2.29 to 2.73", "copies_under_a_slab_atom": 3, "mean_bader_charge_e": -0.71, "work_function_eV": 7.03, "largest_move_of_a_slab_atom_Å": 1.75, "the_last_copy_is_bonded": "O to 2 Ir", "the_last_copy's_wavenumbers_cm-1": "330 483 586", "structure_Å": "O 7.62 7.35 2.86; O 5.47 9.26 2.48; O 2.17 6.28 0.54; O 5.78 3.38 0.46; O 7.90 9.84 1.76; O 8.24 1.02 0.57; O -0.62 8.38 1.33; O 7.85 3.02 -0.49; O 2.00 4.13 2.24; O 1.26 8.22 -0.44; O 3.88 2.58 1.95; O -0.50 6.14 -0.05; O -0.28 5.86 2.48; O 5.95 1.00 1.96; O 10.20 0.59 -0.83; O 3.63 0.10 0.87; O -0.39 3.69 0.71; O 1.46 1.72 0.89; O 5.49 6.79 0.91; O 3.50 8.57 0.88; O 7.85 5.32 0.93; O 3.96 4.76 0.36"}}], "denser_layers": "The search stopped once further copies bound over 3.5 eV more weakly than a lone one on PET-MAD. Beyond 20 in the cell further copies bind over 3.5 eV more weakly than a lone one in rev-vdW-DF2, so those rows are forced packings. A real layer may saturate well before that, or take up more by rebuilding the face further.", "doubts": ["Some of these results are doubtful; see the notes after them."], "notes_on_the_results": {"doubts": ["With 20, 22 in the cell, atoms of the slab move by up to 1.8 Å, which the listed structures don't show. So those energies include a lifting of atoms or a rebuilding of the face, which wasn't searched for itself. They can lie several eV a cell above the lowest, so no further copy's energy is listed between such a row and the next."]}, "run_times": ["a search for a fragment's layers with the learned potential PET-MAD (94 atoms): 4,144 s on 16 vCPUs (AMD EPYC).", "anneals by molecular dynamics, and relaxations with a learned potential, and not DFT, 10 runs (73 to 94 atoms): 26 to 104 s each on one shared H100.", "relaxations with a learned potential, and not DFT, 10 runs (73 to 94 atoms): 1 to 2 s each on one shared H100.", "rev-vdW-DF2 relaxation of a slab in our DFT code, 34 runs (72 to 94 atoms): 37 to 260 s each on 16 vCPUs (AMD EPYC, Intel Xeon).", "rev-vdW-DF2 single point on a slab in our DFT code, with a search for lower electronic states, 12 runs (72 to 94 atoms): 23 to 1,155 s each on 16 vCPUs (AMD EPYC, Intel Xeon).", "r²SCAN+rVV10 single point on a slab in our DFT code, with a search for lower electronic states, 11 runs (72 to 94 atoms): 120 to 313 s each on 16 vCPUs (AMD EPYC, Intel Xeon).", "optB88-vdW single point on a slab in our DFT code, with a search for lower electronic states, 11 runs (72 to 94 atoms): 48 to 74 s each on 16 vCPUs (AMD EPYC).", "RPBE single point on a slab in our DFT code, with a search for lower electronic states, 11 runs (72 to 94 atoms): 35 to 70 s each on 16 vCPUs (AMD EPYC).", "rev-vdW-DF2 force constants of an adsorbate by finite differences in our DFT code, 10 runs (73 to 94 atoms): 88 to 222 s each on 16 vCPUs (AMD EPYC, Intel Xeon)."]}